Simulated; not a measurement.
{"what": "the Ti 2p, Zr 3d and O 1s XPS lines at a defect", "defect": "H in place of O", "place": "1.2 Å from the electrode's outer plane at interface 2", "stack": "orthorhombic Hf₀.₅Zr₀.₅O₂ between TiN(111) electrodes with 5.6 more O per nm²", "series": ["XPS lines: H in place of O, in a stack of orthorhombic Hf₀.₅Zr₀.₅O₂ between TiN(111) electrodes with 5.6 more O per nm², by its depth", "XPS lines: Impurities in place of O at interface 2, in a stack of orthorhombic Hf₀.₅Zr₀.₅O₂ between TiN(111) electrodes with 5.6 more O per nm², by the element", "XPS lines: H in place of O at the interface, for orthorhombic Hf₀.₅Zr₀.₅O₂ between electrodes, by the electrode"], "model": "The clean cell has 374 atoms and an area of 160 Å², with sides of 15.2 and 10.5 Å. It repeats the electrode and the oxide with no vacuum, so it's a shorted capacitor with two interfaces, whose outer planes of metal are 18.1 Å apart. The electrode is 7 atomic planes of rock-salt TiN(111), ending in Ti. It's strained by +1.6% and +1.3% in the plane, to fit the oxide, which has r²SCAN's lattice. The oxide has 9 O atoms beyond its formula for each interface. Its interior is polarised across the layers, from interface 2 towards interface 1, and its planes of Hf and Zr alternate. From interface 1 to 2, its planes of 12 cations have 20, 24, 25, 24, 24, 24 and 21 O atoms before, between and after them. The oxide's first layer at interface 1 is polarised the other way, which makes a head-to-head wall about 5 Å in, with an extra O atom. The learned potential PET-MAD annealed its faces from 2200 K, with springs that kept the electrode whole and the layers from mixing. r²SCAN took the lowest of 3 such stacks, tried 14 local disturbances on it (none of the last round lowered it by over 0.06 eV), and relaxed its atoms and period. It is one model, and a real interface has many structures. The Zr atoms at the head-to-head wall can trap electrons, which then count in the charge state of a defect beside them.", "method": "XPS binding energies by ΔSCF in VASP 6.6.1, with plane waves to 420 eV and PAW potentials, in the meta-GGA r²SCAN, the meta-GGA LAK and the GGA PBEsol, each self-consistent. A binding energy is the total energy with one core electron taken from one atom, less the ground state's, with the atoms held. The valence electrons relax about the hole. The hole is spherical and has no spin, and the other core electrons are frozen, so there are no multiplets, spin–orbit splittings, satellites or widths. The structures were relaxed beforehand in our DFT code's r²SCAN. The runs have the one k-point (¼, ¼, 0), 0.2 eV of Gaussian smearing and no spin. The electron goes to the Fermi level, so the cell stays neutral. The hole's periodic images are removed by this study's own model of a Gaussian charge between grounded plates, with the oxide's calculated optical permittivity. The metal's electrons screen the hole, partly on its own atom, whose gain is counted in the bands within about 1 eV of the Fermi level. Holes are made only in the metal and within about 5.5 Å of it, since in so small a cell a further one and its images can pull the oxide's conduction band down to the Fermi level. The defect has the lowest form that a search found near its site, from starts that were built by rule or proposed by learned potentials. It's named as it was built, and its bonds show what it became. Only a few of the added and near atoms have a hole. Most near ones were picked for a bond to an added atom or for the largest change of their potential in our DFT code, so they aren't typical. The Fermi level sets its charge. Its own images are removed by that model too, with the static permittivity and a charge that is fitted to the far atoms' levels. The PAW files are H, Hf_sv_GW, N, O, Ti_sv and Zr_sv. Where mixing didn't settle, a run went on by direct minimisation, and any error from FEXCP is that first try's.", "known_errors": "Against measurements, this study's HSE06 values (r²SCAN's at metals) were off on average by 0.32 eV (28.4%) in 55 shifts of atoms at interfaces or defects (with the right sign in 50 of the 51 of 0.3 eV or more), 0.33 eV (12.1%) in 16 shifts between layers (with the right sign in 16 of the 16 of 0.3 eV or more) and 0.42 eV (42% of a typical shift of 1 eV) in 38 lines counted from another element's or from a metal's Fermi level. Our marks are 25% with nine right signs in ten for each of the first two groups, and 0.5 eV for the third. By those, the first misses. Without GeO₂'s values, whose miss led us to change Ge's PAW file, the first group was 0.29 eV (26.6%) off, and the first misses. 49 more measured values have no calculated one. A measured peak's assignment to a bonding is itself often inferred, and some were measured on another shell, as Ga's and Ge's 3d. Of the shifts in the first two groups, O's 12 were 0.50 eV (32.1%) off. As a test of the frozen core, HSE06's shifts between gas molecules were set against all-electron ΔSCF in PySCF: Ti 2p was, in one shift, 0.29 eV (7%) too large; Zr 3d was, in one shift, 0.09 eV (4%) too large; O 1s was, on average over 15 shifts, 0.02 eV (1%) off. The oxide's binding energies include this model's interface dipole, and are probably too high: against 18 measurements, such stacks' barriers for electrons in our DFT code's HSE06 were 0.8 eV off on average (25%) with oxidised interfaces and 1.3 eV (42%) with stoichiometric ones, mostly too low. In r²SCAN, in two stacks on Ru, a 4 × 4 mesh of k-points lowered the metal's line by 0.12 to 0.13 eV, which can be most of a metal atom's shift, and six of the oxide's by up to 0.06 eV (6% of a shift of 1 eV). In four stacks, twice the area moved eight of the oxide's lines by −0.07 to +0.12 eV. It raised most those whose hole draws part of an electron into the oxide, as happens where the barrier is low. ", "notes": ["The oxide's first layer at interface 1 is polarised the other way, which makes a head-to-head wall about 5 Å in, with an extra O atom. The Zr atoms at the head-to-head wall can trap electrons, which then count in the charge state of a defect beside them.", "No value is given where the hole and its periodic images pull an empty level of the oxide down to the Fermi level, and so draw electrons from the metal, which sudden photoemission need not do. That is so in r²SCAN, LAK and PBEsol for Zr199 in the clean stack, Zr193 in the clean stack, Zr194 in the clean stack, O186 in the clean stack and O174 in the clean stack, and in r²SCAN for Zr339 in the clean stack, and in r²SCAN and LAK for Zr339 with the defect.", "A hole within 3.5 Å of the metal can take much of an electron from it. Its value is then that of this well-screened state, which lies up to about 1 eV under the poorly screened one, may hold only part of the line's intensity, and doesn't count in a mean line. That is so in LAK and PBEsol for Zr339 in the clean stack, and in PBEsol for Zr339 with the defect."], "conventions": "A shift is positive where the binding energy is higher, and counts from a layer's mean line in the clean stack: Ti 2p from that of the electrode and Zr 3d and O 1s from that of the orthorhombic Hf₀.₅Zr₀.₅O₂. A mean line is that of the layer's regular inner atoms, with their mean initial state and the mean screening of up to three of them. In the oxide they are those 3 to 5.5 Å from the metal, which screens them more than it would a thick film, and so unevenly that this zero is uncertain by a few tenths of an eV. A shift's initial-state part is that of the core's Kohn–Sham level in the ground state, and its final-state part is the rest, which comes from how the hole is screened. Each binding energy is calculated as a difference from the same line in a gas, and put on an absolute scale by the measured Ti 2p₃/₂ at 465.4 eV in TiCl₄ (as given in Kahk, Faraday Discuss., 236, 364, 2022) and O 1s at 539.9 eV in H₂O (as given in Huang, J. Chem. Theory Comput., 20, 7990, 2024). A shift uses no measured value. Bader charges are our DFT code's, in r²SCAN, without the hole. Atoms keep their numbers in the clean stack. A depth counts from the plane that divides two layers, which an interface's own atoms can lie on either side of. Added atoms follow the last. A change is an atom's binding energy with the defect, less its own in the clean stack. Places in Å count from the defect's centre, with z across the layers.", "mean_lines_of_the_clean_stack": [{"line": "Ti 2p", "layer": "electrode", "inner_atoms": 40, "of_which_a_hole_counts_in_the_mean": 1, "shift_eV": "the zero", "Ti 2p₃/₂ binding energy from the Fermi level, eV": {"r²SCAN": 455.15, "LAK": 455.02, "PBEsol": 455.59}, "standard_deviation_of_their_initial_state_shifts_in_PBEsol_eV": 0.03}, {"line": "Zr 3d", "layer": "orthorhombic Hf₀.₅Zr₀.₅O₂", "inner_atoms": 12, "of_which_a_hole_counts_in_the_mean": 0, "shift_eV": "the zero", "standard_deviation_of_their_initial_state_shifts_in_PBEsol_eV": 0.15}, {"line": "O 1s", "layer": "orthorhombic Hf₀.₅Zr₀.₅O₂", "inner_atoms": 49, "of_which_a_hole_counts_in_the_mean": 1, "shift_eV": "the zero", "O 1s binding energy from the Fermi level, eV": {"r²SCAN": 531.78, "LAK": 531.75, "PBEsol": 531.77}, "standard_deviation_of_their_initial_state_shifts_in_PBEsol_eV": 0.37, "part of the line that is screening by the other layers, in the continuum model, eV": -0.31}], "the_same_atoms_in_the_clean_stack": [{"atom": "Ti12", "place": "in the electrode's outer plane at interface 2", "bonds_angstrom": {"N33": 2.067, "N34": 2.067, "N30": 2.076, "O351": 2.109, "O368": 2.144, "O356": 2.405}, "bader_charge": 1.79, "Ti 2p shift, eV": {"r²SCAN": -0.13, "LAK": -0.15, "PBEsol": -0.1}, "parts_of_PBEsol's_shift_eV": {"initial_state": 0.1, "final_state": -0.2}, "Ti 2p₃/₂ binding energy from the Fermi level, eV": {"r²SCAN": 455.02, "LAK": 454.87, "PBEsol": 455.5}}, {"atom": "Zr339", "place": "2.8 Å into the orthorhombic Hf₀.₅Zr₀.₅O₂ from the electrode's outer plane at interface 2", "bonds_angstrom": {"O325": 2.063, "O328": 2.116, "O351": 2.124, "O320": 2.127, "O356": 2.214, "O366": 2.315, "O316": 2.345}, "bader_charge": 2.66, "Zr 3d binding energy from the Fermi level, less that of gaseous ZrF₄ from the vacuum, eV": {"LAK": -8.84, "PBEsol": -8.82}}, {"atom": "O366", "place": "1.3 Å outside the electrode's outer plane at interface 2", "bonds_angstrom": {"Ti9": 2.161, "Ti5": 2.184, "Ti8": 2.197, "Zr339": 2.315, "Zr340": 2.354}, "bader_charge": -1.41, "O 1s shift, eV": {"r²SCAN": -0.42, "LAK": -0.4, "PBEsol": -0.36}, "parts_of_PBEsol's_shift_eV": {"initial_state": 0.18, "final_state": -0.54}, "O 1s binding energy from the Fermi level, eV": {"r²SCAN": 531.36, "LAK": 531.35, "PBEsol": 531.41}}], "with_the_defect": [{"place": "1.2 Å outside the electrode's outer plane at interface 2", "new_bonds_angstrom": {"Ti8–H375": 2.05, "Ti11–H375": 2.28, "Ti12–H375": 2.04, "Zr339–H375": 2.27}, "atoms_with_a_hole": [{"atom": "Ti12", "which": "bonded to the added H", "place": "in the electrode's outer plane at interface 2", "bonds_angstrom": {"H375": 2.036, "N30": 2.068, "N34": 2.075, "N33": 2.097, "O368": 2.156, "O356": 2.382}, "bader_charge": 1.65, "Ti 2p shift, eV": {"r²SCAN": -0.45, "LAK": -0.46, "PBEsol": -0.4}, "parts_of_PBEsol's_shift_eV": {"initial_state": -0.23, "final_state": -0.17}, "Ti 2p₃/₂ binding energy from the Fermi level, eV": {"r²SCAN": 454.71, "LAK": 454.56, "PBEsol": 455.19}, "change_eV": {"r²SCAN": -0.31, "LAK": -0.31, "PBEsol": -0.3}, "parts_of_PBEsol's_change_eV": {"initial_state": -0.33, "final_state": 0.03}}, {"atom": "Zr339", "which": "bonded to the added H", "place": "2.8 Å into the orthorhombic Hf₀.₅Zr₀.₅O₂ from the electrode's outer plane at interface 2", "bonds_angstrom": {"O325": 2.059, "O328": 2.077, "O320": 2.123, "O356": 2.218, "H375": 2.268, "O366": 2.268, "O316": 2.343}, "bader_charge": 2.52, "Zr 3d binding energy from the Fermi level, less that of gaseous ZrF₄ from the vacuum, eV": {"PBEsol": -9.2}, "change_eV": {"PBEsol": -0.38}, "parts_of_PBEsol's_change_eV": {"initial_state": -0.11, "final_state": -0.27}}, {"atom": "O366", "which": "2.9 Å from the defect's centre", "place": "1.3 Å outside the electrode's outer plane at interface 2", "bonds_angstrom": {"Ti5": 2.181, "Ti9": 2.183, "Ti8": 2.19, "Zr339": 2.268, "Zr340": 2.364}, "bader_charge": -1.42, "O 1s shift, eV": {"r²SCAN": -0.35, "LAK": -0.35, "PBEsol": -0.28}, "parts_of_PBEsol's_shift_eV": {"initial_state": 0.29, "final_state": -0.57}, "O 1s binding energy from the Fermi level, eV": {"r²SCAN": 531.43, "LAK": 531.4, "PBEsol": 531.49}, "change_eV": {"r²SCAN": 0.07, "LAK": 0.05, "PBEsol": 0.08}, "parts_of_PBEsol's_change_eV": {"initial_state": 0.11, "final_state": -0.03}}], "near_atoms_angstrom": {"H375": [0.0, 0.0, 0.0], "Ti12": [1.51, 0.74, 1.15], "Ti8": [-1.51, 0.77, 1.15], "Zr339": [-0.04, 1.57, -1.64], "Ti11": [0.0, -1.94, 1.18], "N30": [0.01, 1.62, 2.27], "N29": [-1.49, -1.02, 2.27], "N33": [1.51, -1.02, 2.27], "O366": [-1.5, 2.51, -0.18], "O325": [-1.59, 0.49, -2.45], "O316": [1.02, -0.18, -2.78], "O356": [1.32, 2.65, -0.27], "O368": [2.96, -0.34, -0.02], "O373": [-3.01, -0.22, -0.04], "O355": [1.45, -2.71, -0.24], "O369": [-1.5, -2.78, -0.16], "Zr342": [2.49, -1.24, -1.77]}, "PBEsol's initial-state changes of the near atoms' lines, with no hole, eV": {"Ti12 2p": -0.33, "Ti8 2p": -0.31, "Zr339 3d": -0.11, "Ti11 2p": -0.32, "N30 1s": 0.01, "N29 1s": -0.03, "N33 1s": -0.06, "O366 1s": 0.11, "O325 1s": 0.04, "O316 1s": 0.03, "O356 1s": 0.1, "O368 1s": 0.07, "O373 1s": 0.06, "O355 1s": 0.04, "O369 1s": 0.03, "Zr342 3d": -0.04}}], "agreement_of_the_functionals_on_the_changes": {"margin": 0.1, "all methods": {"on_each_atom's_sign": {"agree": 1, "disagree": 0, "too_close_to_tell": 1}, "on_each_pair's_order": {"agree": 1, "disagree": 0}}, "r²SCAN against PBEsol": {"on_each_atom's_sign": {"agree": 1, "disagree": 0, "too_close_to_tell": 1}, "on_each_pair's_order": {"agree": 1, "disagree": 0}, "mean_difference": -0.01, "mean_absolute_difference_as_percent_of_the_mean_size": 5.3, "mean_absolute_difference_in_changes_between_atoms_as_percent_of_their_mean_size": 0.0}, "LAK against PBEsol": {"on_each_atom's_sign": {"agree": 1, "disagree": 0, "too_close_to_tell": 1}, "on_each_pair's_order": {"agree": 1, "disagree": 0}, "mean_difference": -0.02, "mean_absolute_difference_as_percent_of_the_mean_size": 10.5, "mean_absolute_difference_in_changes_between_atoms_as_percent_of_their_mean_size": 5.3}}, "median minutes for one hole on 32 CPUs, with each functional starting from the last one's orbitals": {"PBEsol": 26.1, "r²SCAN": 23.5, "LAK": 22.8}, "run_times": ["single points of the ground state in VASP, in PBEsol, then r²SCAN, then LAK, 2 runs (374 atoms): 4,543 to 5,051 s each on 32 vCPUs (AMD EPYC).", "single points with a core hole in VASP, in PBEsol, then r²SCAN, then LAK, 13 runs (374 atoms): 2,725 to 10,112 s each on 32 vCPUs (AMD EPYC, Intel Xeon)."]}